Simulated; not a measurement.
{"formula": "Ba6Pd2Au", "space_group": "C2/m", "property": "Mössbauer parameters", "of": {"nucleus": "197Au"}, "method": {"name": "r²SCAN+rVV10", "program": "dft", "known_error": "Those of linear gold(I) were 11 to 38% too small, and those of square-planar gold(III) up to 1.9 mm/s off, most of all where the measured one is near zero. These runs use the DFT code's usual PAW data, as the ground state did."}, "notes": ["The hyperfine field rests on the calculated magnetic order, leaves out its orbital and dipolar parts, which can be as large, and isn't given as a value. It has hardly been tested at this nucleus, and may be several times off.", "Spin–orbit coupling is left out, which can move the gradients at and beside Au. In our tests it moved some heavy elements' by next to nothing, and Bi's in Bi₂Se₃ by over half.", "Where the asymmetry is near 1, the signs and Vzz's axis say little.", "The line was fitted to shifts from −1.47 to +2.45 mm/s, so one outside that range may be further off."], "caution": "The crystal's structure or ground state is in some doubt; see the notes after the results.", "structure": {"cell": {"a": 19.842, "b": 4.619, "c": 9.064, "beta": 101.12}, "sites": [["Ba", "4i", 0.1662, 0, 0.0972], ["Ba", "4i", 0.1706, 0, 0.5748], ["Ba", "4i", 0.4944, 0, 0.7482], ["Pd", "4i", 0.3334, 0, 0.6657], ["Au", "2a", 0, 0, 0]], "relaxed_in": "r²SCAN+rVV10", "starting_structure": "a calculated one from the Alexandria database"}, "values": {"sites": {"Au": {"isomer_shift_mm_per_s": null, "quadrupole_splitting_mm_per_s": 0.4, "Vzz_1e21_V_per_m2": 3.31, "asymmetry": 0.94, "Vzz_axis": "at 52° to its shortest bond (to Ba)", "contact_hyperfine_field_T": null}}}, "ground_state": {"method": "r²SCAN+rVV10", "program": "dft", "energy_above_hull_meV_per_atom": 8, "magnetic_order": "ferromagnetic", "kind_of_order_is_decided_in_this_method": false}, "notes_on_the_results": {"notes": ["The parameters are for atoms at rest. Velocities are for the γ ray of 77.3 keV. The splitting has the sign of eQVzz, for the ground level's tabulated quadrupole moment Q of +547 mb (Stone, IAEA, INDC(NDS)-0833, 2021).", "At Au the isomer shift comes out as +8.90 mm/s.", "At Au the calculation gives a contact hyperfine field of +41.0 T, counted as positive along the crystal's net spin moment.", "The isomer shift is against a source in Pt, from the density at the nucleus by a straight line that is fitted to the measured shifts of 12 sites. It misses those by nearly a fifth of their range, so the shift isn't given as a value.", "The remaining notes are on the crystal's structure and ground state.", "The magnetic order is undecided, since no order with opposed spins was tried. DFT often gives a metal weak moments that the real one lacks, so this one's may not be real."]}, "run_times": {"this_property": ["r²SCAN+rVV10 single point with electric field gradients (9 atoms, 972 k-points, spin-polarised): 5.5 min on 16 vCPUs (Intel Xeon).", "r²SCAN+rVV10 single point with electric field gradients on a coarser k-mesh as a check (9 atoms, 576 k-points, spin-polarised): 2.4 min on 16 vCPUs (Intel Xeon).", "Together these used 2.1 vCPU-hours."]}}